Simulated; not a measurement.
{"formula": "RbCaErBr6", "space_group": "P-31c", "property": "refractive index and optical absorption", "method": {"name": "r²SCAN+rVV10 by independent particles, moved to HSE06's gap, without excitons, local fields, phonons or spin–orbit coupling", "program": "our DFT code", "known_error": "We have no test with 4f electrons held in the core, and in our tests on 54 other crystals with direct gaps over 1.2 eV, it missed the refractive index measured below the gap by 3% on average."}, "notes": ["The 4f electrons of Er are held in the core, so every transition from or to them is missing, and the real crystal can absorb light below these onsets.", "The onsets rest on HSE06's gap, which is too narrow in such halides, and leave out excitons, which lower a real edge and so take back part of that error. In our tests on five, that gap lay from 1.5 eV under the measured edge of absorption to 0.3 above it.", "The remaining notes are on the crystal's structure and ground state.", "Er is calculated as trivalent, with its 4f electrons held in the core, so their moment and levels are left out. Its PAW file is pslibrary's, regenerated with an added f projector that was set by agreement with VASP.", "The gap in r²SCAN+rVV10 is usually too narrow, but the 4f levels that are left out, above all Pr's and Tb's, can really lie inside a wide gap, and make the real one narrower still."], "values": {"refractive_index_at_long_wavelengths": 1.72, "electronic_permittivity": 2.95, "refractive_index_at_589_nm": 1.75, "refractive_index_at_589_nm_by_polarisation": {"across c": 1.75, "along c": 1.74}, "birefringence_at_long_wavelengths": 0.008, "birefringence_at_589_nm": 0.008, "abbe_number": 34, "onset_of_direct_absorption_at_1_per_μm_eV": 6.02, "onset_above_band_gap_eV": 0.03, "onset_of_direct_absorption_at_10_per_μm_eV": 6.12, "direct_absorption_at_589_nm_per_μm": 0, "efficiency_of_an_ideal_solar_cell_0.5_μm_thick_by_direct_absorption_percent": 0.0}, "structure": {"cell": {"a": 7.355, "c": 14.189}, "sites": [["Rb", "2b", 0, 0, 0], ["Ca", "2c", "1/3", "2/3", 0.25], ["Er", "2d", "2/3", "1/3", 0.25], ["Br", "12i", 0.0117, 0.3816, 0.6357]], "relaxed_in": "r²SCAN+rVV10", "starting_structure": "a calculated one from the Alexandria database"}, "ground_state": {"method": "r²SCAN+rVV10", "program": "our DFT code", "energy_above_hull_meV_per_atom": 11, "magnetic_order_without_4f_moments": "none"}, "notes_on_the_results": {"notes": ["Every transition is moved up by 0.77 eV, which makes the least direct gap 6.01 eV, as in HSE06. That is also its band gap, to within 0.02 eV.", "The transition across r²SCAN+rVV10's least direct gap, at M, is forbidden or nearly so: its Kane energy 2|p|²/m is under 0.01 eV. The first transition at that point whose mean Kane energy is 1 eV or more lies 0.27 eV higher.", "The polarisations' onsets lie close together: their spread, from where one reaches 1 per μm to where all do, is 0.03 eV.", "Up to 13 eV, the mean ε₂, smoothed by 0.1 eV, has peaks of 4.7 at 6.5 eV, 3.5 at 7.6 eV and 4.6 at 9.2 eV."]}, "run_times": {"this_property": ["Our DFT code, HSE06 single point with band energies (18 atoms, 12 k-points, bands at 4 k-points): 97 s on 16 vCPUs (AMD EPYC).", "Our DFT code, r²SCAN+rVV10 single point with independent-particle optics (18 atoms, 32 k-points, 204 bands, k·p interpolation between the k-points): 3.0 min on 4 vCPUs (Intel Xeon).", "Our DFT code, r²SCAN+rVV10 single point with independent-particle optics (18 atoms, 32 k-points, 1 k-point for the optics, 80 empty bands): 1.9 min on 4 vCPUs (Intel Xeon).", "Together these used 45 vCPU-minutes."]}}